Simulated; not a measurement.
{"formula": "GeP2", "space_group": "Pa-3", "property": "plasma frequency and Fermi velocity", "method": {"name": "r²SCAN", "program": "The DFT code and BoltzTraP2 26.3.1", "known_error": "In our tests on 28 metals, its plasma frequencies missed the measured ones by 13% in the median and were mostly too high, most of all in the magnets Fe and FeSn, at 1.7 and 2.6 times the measured."}, "notes": ["BoltzTraP2 interpolated the bands from 69 irreducible k-points. The sums over the Fermi surface are at 300 K, without spin–orbit coupling. The plasma frequency is Drude's, unscreened. All electrons are taken to have one mean free path λ, which isn't calculated. Correlations that make electrons heavier are left out."], "structure": {"cell": {"a": 5.967}, "sites": [["Ge", "4a", 0, 0, 0], ["P", "8c", 0.3974, 0.3974, 0.3974]], "relaxed_in": "r²SCAN", "starting_structure": "a calculated one from the Alexandria database"}, "values": {"plasma_frequency_eV": 4.75, "rms_fermi_velocity_1e5_m_per_s": 8.42, "resistivity_times_mean_free_path_1e-16_ohm_m2": 18.9}, "ground_state": {"method": "r²SCAN", "program": "dft", "energy_above_hull_meV_per_atom": 94, "magnetic_order": "none"}, "notes_on_the_results": {"notes": ["On their own k-mesh, these sums have 0.22 states per eV and atom at the Fermi level.", "The remaining notes are on the crystal's structure and ground state.", "Another structure of this formula, one built by analogy with a form of SiP₂, in space group Pbam, whose strongest bonds, judged by their lengths, form layers, lies 93 meV per atom below the crystal."]}, "run_times": {"this_property": ["r²SCAN single point with band energies (12 atoms, 250 k-points, bands at 35 k-points): 27 s on 4 vCPUs (Intel Xeon).", "r²SCAN single point with band energies, 2 runs (12 atoms, 250 k-points): 6 s (bands at 69 k-points) and 16 s (bands at 320 k-points) on 16 vCPUs (Intel Xeon).", "BoltzTraP2, band interpolation and Boltzmann transport, 2 runs (12 atoms, 9 bands): 6 s (35 irreducible k-points) and 8 s (69 irreducible k-points) on 4 vCPUs (AMD EPYC).", "Together these used 8.6 vCPU-minutes."]}}